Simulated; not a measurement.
{"formula": "Cr2TiTe4", "space_group": "Cm", "property": "magnetic ground state among collinear orders", "method": {"name": "r²SCAN", "program": "dft", "known_error": "On metals of V to Ni other than oxides and halides in our tests, it told rightly whether a magnet has a net moment or is an antiferromagnet in 82 of 96, made strong magnets' net moments 14% too large on average, and gave moments to 13 of 22 that have no magnetic order. Its competing phases and elements may have used any of our builds. Put on one zero, their energies agreed within 0.13 meV per atom in nine of ten, but about one magnetic run in fifty ended in another state."}, "notes": ["The moments are spins alone, and a site's is that within a sphere whose radius is about 0.4 of its atom's shortest bond.", "A label such as Cr1 counts that element's sites, in the structure's order.", "The values with spin–orbit coupling rest on a further run, with no atom moved and the spins started along c. All the others leave it out.", "The polarisation is averaged over about 0.1 eV.", "r²SCAN can give a metal moments that are too large, or that the real one lacks, and can choose the wrong order."], "caution": "Some of these results are doubtful; see the notes after them.", "values": {"magnetic_order": "ferromagnetic", "kind_of_order_is_decided_in_this_method": true, "net_moment_μB_per_formula_unit": 8.0, "magnetisation_T": 0.53, "site_moments_μB": {"Cr1": 3.45, "Cr2": 3.64, "Ti": 0.92, "Te1": -0.13, "Te2": -0.15, "Te3": -0.18, "Te4": -0.14}, "spin_polarisation_at_fermi_level_percent": 100, "whole_band_gap_of_the_insulating_spin_eV": 0.58, "with_spin_orbit": {"sizes_of_spin_moments_μB": {"Cr": {"from": 3.45, "to": 3.65}, "Ti": 0.93, "Te": 0.15}, "net_spin_moment_μB_per_formula_unit": 8.04}, "without_it_on_the_same_k_points": {"sizes_of_spin_moments_μB": {"Cr": {"from": 3.44, "to": 3.64}, "Ti": 0.92, "Te": 0.15}, "net_spin_moment_μB_per_formula_unit": 8.0}, "list_of_orders": [{"order": "parallel spins", "energy_meV_per_magnetic_atom": 0}, {"order": "spins opposed in none of the Cr2–Ti pairs at 3.31 Å, none of the Cr1–Ti pairs at 3.65 Å and all at 4.37 Å", "energy_meV_per_magnetic_atom": 38}, {"order": "spins opposed in none of the Cr2–Ti pairs at 3.31 Å, all of the Cr1–Ti pairs at 3.65 Å and none at 4.37 Å (0.7 μB on Ti)", "energy_meV_per_magnetic_atom": 65}, {"order": "spins opposed in all of the Cr2–Ti pairs at 3.31 Å, none of the Cr1–Ti pairs at 3.65 Å and none at 4.37 Å", "energy_meV_per_magnetic_atom": 68}]}, "structure": {"cell": {"a": 14.404, "b": 3.962, "c": 6.954, "beta": 116.76}, "sites": [["Cr", "2a", 0, 0, 0], ["Cr", "2a", 0.2586, 0, 0.2837], ["Ti", "2a", 0.5142, 0, 0.5729], ["Te", "2a", 0.1422, 0, 0.8324], ["Te", "2a", 0.3742, 0, 0.7347], ["Te", "2a", 0.6236, 0, 0.3049], ["Te", "2a", 0.8936, 0, 0.2552]], "relaxed_in": "r²SCAN", "starting_structure": "a calculated one from the Alexandria database"}, "ground_state": {"method": "r²SCAN", "program": "dft", "energy_above_hull_meV_per_atom": 22}, "notes_on_the_results": {"notes": ["By their coarse meshes of k-points, the list's energies can be several meV off.", "The crystal lies 22 meV per atom above another structure of this formula, one from the Materials Project in space group C2/m.", "This is the lowest state found from 26 collinear starts. The list's distances and energies, per Cr or Ti atom, are from rougher runs with fewer k-points, on the structure relaxed from parallel spins. With the two compared states relaxed and with the full k-points, the best other state lies 34 meV per Cr or Ti atom higher. The list leaves out further states, from +65 up.", "It is a half-metal, with its gap in the minority spin."]}}